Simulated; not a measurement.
{"formula": "K3Cu2HP4O14", "space_group": "P-1", "property": "magnetic ground state among collinear orders", "method": {"name": "r²SCAN+U (U = 3 eV on Cu)", "program": "dft", "known_error": "It can choose the wrong order, or give one to a crystal that really has none, and on three antiferromagnets of divalent Cu in our tests, r²SCAN with a U made the strongest coupling 1.3 to 1.9 times the measured one. Its competing phases and elements may have used one too. Put on one zero, their energies agreed within 0.13 meV per atom in nine of ten, but about one magnetic run in fifty ended in another state."}, "notes": ["The moments are spins alone, and a site's is that within a sphere whose radius is about 0.4 of its atom's shortest bond.", "A label such as O1 counts that element's sites, in the structure's order.", "In our tests on ten oxides and oxychlorides of divalent Cu, the gap in r²SCAN with a U missed measured ones by 0.4 eV on average, and was from 1.0 too narrow to 0.4 too wide."], "caution": "Some of these results are doubtful; see the notes after them.", "structure": {"cell": {"a": 5.271, "b": 5.534, "c": 12.726, "alpha": 90.58, "beta": 100.43, "gamma": 117.17}, "sites": [["K", "1a", 0, 0, 0], ["K", "2i", 0.2034, 0.8511, 0.5638], ["Cu", "2i", 0.0273, 0.7716, 0.2802], ["H", "1e", 0.5, 0.5, 0], ["P", "2i", 0.4122, 0.4661, 0.3409], ["P", "2i", 0.4391, 0.7062, 0.1482], ["O", "2i", 0.2353, 0.1162, 0.8101], ["O", "2i", 0.2543, 0.3779, 0.6231], ["O", "2i", 0.2561, 0.8397, 0.1694], ["O", "2i", 0.2692, 0.6345, 0.3733], ["O", "2i", 0.2861, 0.1834, 0.3761], ["O", "2i", 0.3445, 0.4343, 0.2106], ["O", "2i", 0.3645, 0.6023, 0.0292]], "relaxed_in": "r²SCAN+U (U = 3 eV on Cu)", "starting_structure": "a calculated one from the Materials Project"}, "values": {"magnetic_order": "antiferromagnetic", "kind_of_order_is_decided_in_this_method": true, "net_moment_μB_per_formula_unit": 0.0, "site_moments_μB": {"Cu": [0.76, -0.76], "O1": [0.04, -0.04], "O2": [0.04, -0.04], "O3": [0.04, -0.04], "O4": [0.04, -0.04]}, "list_of_orders": [{"order": "the ground state's order (spins opposed in all of the Cu–Cu pairs at 5.27 Å, all at 5.53 Å, none at 6.22 Å and all at 7.59 Å)", "energy_meV_per_magnetic_atom": -9.2}, {"order": "spins opposed in all of the Cu–Cu pairs at 5.27 Å, all at 5.53 Å, none at 6.22 Å and none at 7.59 Å", "energy_meV_per_magnetic_atom": -9.2}, {"order": "spins opposed in all of the Cu–Cu pairs at 5.27 Å, none at 5.53 Å, all at 6.22 Å and none at 7.59 Å", "energy_meV_per_magnetic_atom": -9.2}, {"order": "spins opposed in all of the Cu–Cu pairs at 5.27 Å, all at 5.53 Å, all at 6.22 Å and all at 7.59 Å", "energy_meV_per_magnetic_atom": -9.2}, {"order": "parallel spins", "energy_meV_per_magnetic_atom": 0}]}, "ground_state": {"method": "r²SCAN+U", "program": "dft", "energy_above_hull_meV_per_atom": 0}, "notes_on_the_results": {"notes": ["By their coarse meshes of k-points, the list's energies can be several meV off.", "Spins are opposed in all of the Cu–Cu pairs at 5.27 Å and in all at 5.53 Å. The spins form alternating (1 −1 1) layers, 4.2 Å apart.", "This is the lowest state found from 17 collinear starts. The list's distances and energies, per Cu, are from rougher runs with fewer k-points, on the structure relaxed from parallel spins. With the full k-points, and relaxed only where that promised a gain, this state lies 9.2 meV per Cu below parallel spins. Relaxing this order promised next to no gain, so its structure is the one to which the parallel start relaxed. The list leaves out further states, from −9.2 up.", "The electrons with a U may settle in several states, and this is the lowest that a search found in this cell."]}}